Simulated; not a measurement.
{"material": "amorphous SiO₂/largely crystalline HfO₂ with an oxide layer of 75% Na and 25% Ti", "family": "dipole layers between amorphous silica and largely crystalline hafnia", "design": {"dopant": "Ti", "codopant": "Na", "share": 75}, "added_cations_1e14_per_cm2": {"Na": 5.44, "Ti": 1.81}, "method": "Learned potentials made this structure. NEP89 quenched the two films, and PET-MAD relaxed them, and then, with every mass set to 25 u, melted the middle of the stack at 5000 K, held it at 3200 K for 4.5 ps, cooled it to 1400 K in 9 ps and then to 100 K, and relaxed it. r²SCAN at 500 eV (PAW, Γ point, dipole correction) then relaxed it for up to 12 steps, towards 0.12 eV/Å. Atoms tagged 0 stayed where the potentials put them, and those tagged 2 moved as one body. The undoped stacks' and crystalline oxides' values were calculated beforehand in the DFT code, with the same PAW files. A threshold shift is the vacuum step of a blank, which is the same stack with a layer of HfO₂, less this stack's.", "check_against_measurements": "This method missed its check: for six elements, differences between mean shifts were 0.32 V off, where 0.25 was allowed and predicting no change gives 0.44. That supports a large change's direction, and not its size. The other quantities are unchecked. No measured shift was compared for Na. Measured with Ti alone, in other stacks: about +0.25 V for 1 nm of its oxide (Maeng et al., Applied Physics Letters 96, 082905, 2010).", "limits": "There is no silicon channel, gate metal or fixed charge, and the layer was put at the interface by hand. The potentials have no explicit long-range electrostatics. PET-MAD's energies favour large dipoles more than r²SCAN's do, so it probably exaggerates differences between layers. The slab's free faces can set its gap. The melt's height is fixed by an assumed volume for each oxide, which the added thickness mostly repeats.", "note": "This is one small glass. Its step scatters from glass to glass by 0.6 to 1.2 V, depending on the layer, so only the mean of many is a prediction. A state's shares are as the DFT code divides it among the atoms, and another division would give other shares.", "zero_of_the_shifts": "The blank only adds HfO₂ to HfO₂, which should shift nothing, yet its vacuum step lies 0.26 ± 0.05 V from that of the stack with no layer, for an unknown cause. So the zero of these shifts is unsure by about that much, and those from the blank were mostly more negative than the measured ones.", "threshold_shift_of_all_cells_V": {"mean": -1.309, "standard_error": 0.075, "cells": 128, "mean_from_the_stack_with_no_layer": -1.045}, "r2SCAN": {"vacuum_step_hafnia_less_silica_eV": -0.688, "slab_gap_eV": 3.582, "highest_filled_state_shares": {"O": 0.93, "Si": 0.06, "Hf": 0.0, "Na": 0.01, "Ti": 0.0}, "lowest_empty_state_shares": {"O": 0.22, "Si": 0.01, "Hf": 0.05, "Na": 0.0, "Ti": 0.71}, "threshold_shift_V": -0.08, "largest_force_left_eV_per_angstrom": 0.085, "dopants": {"Na": {"effective_coordination_number": 4.02, "oxygen_bond_angstrom": 2.392, "share_of_its_oxygens_on_Si": 0.91, "share_of_its_oxygens_on_Hf": 0.18}, "Ti": {"effective_coordination_number": 3.87, "oxygen_bond_angstrom": 1.818, "share_of_its_oxygens_on_Si": 0.5, "share_of_its_oxygens_on_Hf": 0.5}}, "Si_O_Si_bridges": 40, "oxygens_on_one_Si": 17, "O_O_bonds": 0}, "structure_from_the_learned_potentials": {"cell_angstrom": [10.5, 10.5, 29.0], "elements": "O Si Si O O Si Si O O Si O O O O O O Si Si O O O O O Si O O O O O Si O O Si Si Si O O O O O Si O Si O O Si O Si O O O O O O Si Si Si O Si O Si O O O O O Si Si Si O O O O O Hf O O O O O Hf O Hf O Hf O O O O Hf O O O O O Hf O Hf Hf O Hf O O Hf Hf O O O O Hf O O Hf O O Hf Hf O Hf Hf O Hf Hf O O O Hf O O O O Hf O Hf O O Hf Hf O O O O O O Na Na O O Na Ti O Na O Na Ti O Na O O", "tags": "100010010110110111110011000011111010011100101100100110011100101100100111222212212121221211222221122221211212112212211212111111212112211222111111111111111111111", "positions_angstrom": [[2.392, 1.73, 10.603], [0.858, 0.258, 6.883], [0.683, 7.931, 6.535], [0.767, 7.976, 8.165], [5.797, 10.425, 12.336], [5.648, 7.048, 6.79], [1.409, 3.101, 6.948], [2.927, 5.754, 13.068], [6.904, 7.275, 5.737], [2.194, 1.94, 12.222], [8.91, 8.188, 13.404], [8.52, 2.298, 8.41], [0.503, 9.04, 12.458], [3.183, 8.395, 12.608], [2.857, 6.079, 8.255], [0.663, 2.579, 12.263], [6.876, 0.414, 16.9], [2.027, 9.343, 12.022], [9.385, 7.292, 11.154], [2.125, 9.213, 10.373], [10.346, 3.455, 6.69], [1.143, 9.414, 6.001], [3.348, 2.691, 12.947], [9.539, 8.808, 11.742], [4.306, 6.373, 6.134], [8.108, 4.556, 7.189], [7.948, 8.412, 7.822], [8.141, 2.042, 5.937], [8.259, 9.862, 11.686], [7.716, 2.614, 9.781], [9.039, 2.757, 10.724], [0.769, 5.663, 9.942], [1.717, 3.051, 16.02], [8.178, 8.204, 6.201], [3.734, 6.898, 12.197], [1.36, 10.481, 8.406], [1.685, 6.778, 6.007], [0.831, 4.037, 15.09], [6.336, 9.48, 9.825], [1.722, 10.171, 17.22], [8.206, 0.493, 6.491], [6.148, 6.028, 7.938], [6.809, 10.424, 11.146], [6.993, 0.261, 7.586], [9.65, 4.864, 11.872], [9.779, 7.802, 14.743], [1.627, 2.932, 8.535], [8.802, 3.104, 7.014], [10.092, 9.469, 10.134], [5.395, 8.51, 7.519], [6.852, 3.969, 9.44], [6.892, 1.412, 10.422], [3.098, 6.743, 10.691], [9.749, 0.4, 7.005], [2.838, 5.842, 6.661], [3.006, 2.736, 9.443], [9.777, 5.862, 10.558], [5.266, 6.563, 12.254], [6.639, 9.308, 8.254], [1.596, 1.596, 6.315], [9.696, 3.242, 12.132], [2.412, 4.269, 6.375], [4.232, 2.1, 8.758], [2.225, 0.332, 12.684], [9.667, 7.594, 6.012], [8.064, 9.692, 5.496], [2.409, 5.661, 9.76], [0.899, 9.18, 9.256], [7.376, 5.182, 8.506], [8.617, 5.739, 9.41], [8.739, 2.655, 13.28], [3.099, 4.234, 10.144], [4.472, 6.763, 21.692], [4.142, 8.513, 23.503], [2.993, 10.263, 23.078], [6.95, 5.013, 23.457], [8.477, 3.71, 18.425], [9.395, 8.516, 23.501], [6.993, 10.267, 21.498], [6.07, 5.064, 19.853], [0.329, 1.514, 21.971], [7.933, 8.744, 19.074], [5.586, 5.013, 21.979], [5.468, 8.558, 19.874], [2.996, 3.263, 23.075], [1.698, 5.019, 23.454], [3.404, 6.563, 15.992], [6.999, 6.757, 21.496], [6.052, 3.97, 17.394], [4.627, 10.354, 19.278], [4.469, 3.263, 21.684], [4.468, 10.266, 21.693], [9.72, 6.767, 21.688], [1.697, 1.514, 23.444], [9.394, 5.019, 23.504], [1.285, 10.281, 19.25], [9.962, 10.401, 18.198], [8.249, 6.764, 23.081], [5.584, 1.516, 21.982], [9.392, 1.509, 23.499], [8.248, 3.264, 23.086], [2.656, 9.143, 15.201], [1.744, 3.267, 21.491], [9.572, 1.916, 18.064], [2.047, 5.618, 14.782], [6.999, 3.264, 21.499], [0.912, 7.513, 17.527], [9.72, 3.268, 21.695], [0.369, 1.661, 19.788], [9.139, 8.538, 17.588], [9.714, 10.264, 21.682], [6.953, 8.513, 23.449], [4.327, 5.174, 17.431], [1.744, 10.261, 21.49], [1.748, 6.763, 21.491], [6.612, 3.222, 19.197], [6.855, 7.132, 19.382], [4.138, 1.518, 23.503], [2.703, 8.206, 17.053], [2.996, 6.762, 23.079], [0.861, 4.894, 19.756], [2.063, 3.048, 19.414], [1.481, 6.716, 19.386], [1.085, 2.846, 17.56], [3.026, 9.091, 18.921], [10.296, 9.227, 15.433], [0.335, 5.018, 21.976], [3.238, 6.575, 18.505], [1.701, 8.516, 23.448], [8.644, 6.489, 18.417], [0.501, 8.471, 19.888], [8.247, 10.263, 23.08], [6.95, 1.518, 23.458], [7.76, 5.319, 17.067], [2.915, 1.155, 19.368], [4.14, 5.009, 23.498], [0.333, 8.517, 21.973], [5.582, 8.515, 21.979], [0.565, 6.858, 14.495], [5.585, 1.583, 19.865], [3.66, 3.937, 18.826], [7.564, 1.393, 18.035], [8.812, 7.124, 15.91], [1.945, 1.599, 15.338], [7.361, 9.802, 14.072], [4.591, 4.248, 12.055], [5.383, 0.008, 17.443], [3.065, 4.034, 16.136], [4.026, 0.048, 9.682], [1.381, 10.318, 15.484], [6.103, 6.485, 17.515], [7.376, 6.69, 12.578], [8.018, 4.239, 15.409], [4.406, 0.854, 13.864], [8.253, 2.53, 15.038], [7.744, 9.609, 16.52], [0.123, 1.47, 9.75], [6.852, 1.297, 15.468], [9.561, 1.876, 16.067]]}, "structure_after_r2SCAN": {"cell_angstrom": [10.5, 10.5, 29.0], "elements": "O Si Si O O Si Si O O Si O O O O O O Si Si O O O O O Si O O O O O Si O O Si Si Si O O O O O Si O Si O O Si O Si O O O O O O Si Si Si O Si O Si O O O O O Si Si Si O O O O O Hf O O O O O Hf O Hf O Hf O O O O Hf O O O O O Hf O Hf Hf O Hf O O Hf Hf O O O O Hf O O Hf O O Hf Hf O Hf Hf O Hf Hf O O O Hf O O O O Hf O Hf O O Hf Hf O O O O O O Na Na O O Na Ti O Na O Na Ti O Na O O", "tags": "100010010110110111110011000011111010011100101100100110011100101100100111222212212121221211222221122221211212112212211212111111212112211222111111111111111111111", "positions_angstrom": [[2.067, 1.876, 10.702], [0.858, 0.258, 6.883], [0.683, 7.931, 6.535], [0.767, 7.976, 8.165], [5.741, 10.496, 12.283], [5.648, 7.048, 6.79], [1.409, 3.101, 6.948], [2.669, 5.974, 13.03], [6.904, 7.275, 5.737], [1.968, 2.044, 12.327], [8.707, 8.415, 13.331], [8.52, 2.298, 8.41], [0.39, 9.03, 12.415], [3.104, 8.538, 12.645], [2.857, 6.079, 8.255], [0.433, 2.636, 12.529], [6.448, 1.004, 16.83], [1.899, 9.432, 12.062], [9.193, 7.359, 11.159], [2.078, 9.288, 10.418], [10.346, 3.455, 6.69], [1.143, 9.414, 6.001], [3.198, 2.734, 12.991], [9.415, 8.879, 11.699], [4.306, 6.373, 6.134], [8.108, 4.556, 7.189], [7.948, 8.412, 7.822], [8.141, 2.042, 5.937], [8.269, 10.071, 11.583], [7.699, 2.625, 9.776], [8.99, 2.753, 10.765], [0.764, 5.913, 10.007], [1.32, 3.564, 15.963], [8.178, 8.204, 6.201], [3.656, 7.032, 12.239], [1.36, 10.481, 8.406], [1.685, 6.778, 6.007], [0.481, 4.538, 14.986], [6.318, 9.488, 9.82], [1.293, 10.666, 17.109], [8.206, 0.493, 6.491], [6.148, 6.028, 7.938], [6.769, 10.485, 11.102], [6.993, 0.261, 7.586], [9.624, 4.947, 11.821], [9.532, 8.261, 14.731], [1.627, 2.932, 8.535], [8.802, 3.104, 7.014], [10.051, 9.449, 10.075], [5.395, 8.51, 7.519], [6.852, 3.969, 9.44], [6.819, 1.446, 10.354], [3.2, 6.857, 10.664], [9.749, 0.4, 7.005], [2.838, 5.842, 6.661], [2.878, 2.799, 9.599], [9.724, 5.983, 10.55], [5.15, 6.627, 12.492], [6.639, 9.308, 8.254], [1.596, 1.596, 6.315], [9.538, 3.361, 12.174], [2.412, 4.269, 6.375], [4.18, 2.136, 9.1], [1.984, 0.425, 12.747], [9.667, 7.594, 6.012], [8.064, 9.692, 5.496], [2.396, 5.787, 9.792], [0.899, 9.18, 9.256], [7.376, 5.182, 8.506], [8.64, 5.757, 9.355], [8.39, 3.031, 13.257], [2.944, 4.323, 10.24], [3.981, 7.421, 21.603], [3.651, 9.171, 23.414], [2.502, 10.921, 22.988], [6.46, 5.671, 23.367], [8.033, 4.336, 18.354], [8.904, 9.174, 23.411], [6.502, 10.925, 21.408], [5.556, 5.703, 19.732], [-0.162, 2.172, 21.881], [7.509, 9.379, 19.023], [5.095, 5.671, 21.889], [5.019, 9.202, 19.782], [2.505, 3.921, 22.985], [1.207, 5.677, 23.364], [3.065, 7.072, 15.974], [6.508, 7.415, 21.406], [5.645, 4.57, 17.308], [4.166, 10.995, 19.206], [3.978, 3.921, 21.595], [3.977, 10.924, 21.603], [9.229, 7.425, 21.598], [1.206, 2.172, 23.354], [8.903, 5.677, 23.414], [0.842, 10.903, 19.142], [9.545, 11.039, 18.07], [7.758, 7.422, 22.991], [5.093, 2.174, 21.892], [8.901, 2.167, 23.409], [7.756, 3.922, 22.996], [2.441, 9.672, 15.17], [1.253, 3.925, 21.401], [9.116, 2.542, 17.991], [1.782, 6.054, 14.749], [6.508, 3.922, 21.41], [0.529, 8.101, 17.461], [9.229, 3.926, 21.606], [-0.112, 2.297, 19.71], [8.734, 9.155, 17.571], [9.223, 10.922, 21.593], [6.462, 9.171, 23.36], [3.932, 5.754, 17.423], [1.253, 10.919, 21.401], [1.257, 7.421, 21.401], [6.16, 3.849, 19.129], [6.405, 7.77, 19.296], [3.647, 2.176, 23.414], [2.348, 8.755, 17.017], [2.505, 7.42, 22.989], [0.413, 5.534, 19.655], [1.592, 3.677, 19.341], [1.049, 7.35, 19.313], [0.641, 3.412, 17.48], [2.58, 9.7, 18.882], [9.968, 9.783, 15.234], [-0.156, 5.676, 21.887], [2.834, 7.179, 18.483], [1.21, 9.174, 23.358], [8.19, 7.104, 18.37], [0.014, 9.112, 19.779], [7.756, 10.921, 22.99], [6.459, 2.176, 23.369], [7.352, 5.923, 16.99], [2.441, 1.782, 19.285], [3.649, 5.667, 23.408], [-0.158, 9.175, 21.883], [5.091, 9.173, 21.889], [0.34, 7.341, 14.612], [5.113, 2.228, 19.775], [3.218, 4.513, 18.783], [7.118, 1.995, 17.97], [8.492, 7.695, 15.887], [1.53, 2.107, 15.301], [7.339, 10.232, 14.049], [4.384, 4.36, 12.202], [4.961, 0.58, 17.378], [2.674, 4.535, 16.117], [4.037, 0.084, 9.895], [1.093, 10.806, 15.348], [5.704, 7.091, 17.427], [7.262, 6.582, 13.145], [7.49, 4.938, 15.205], [4.284, 0.875, 13.817], [7.746, 3.167, 14.966], [7.359, 10.217, 16.458], [-0.008, 1.414, 9.724], [6.395, 1.886, 15.403], [9.051, 2.604, 16.005]]}, "run_times": ["melt and quench of 2 cells with the learned potential PET-MAD, 64 runs (159 atoms): 2,550 to 6,234 s each on 4 vCPUs (AMD EPYC, Intel Xeon).", "r²SCAN relaxation, 128 runs (159 atoms): 99 to 938 s each on 16 vCPUs (AMD EPYC, Intel Xeon).", "HSE06 single point, 4 runs (159 atoms): 542 to 815 s each on 16 vCPUs (AMD EPYC, Intel Xeon)."]}